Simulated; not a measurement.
{"formula": "Cu2MgCr4S8", "space_group": "R-3m", "property": "dielectric response", "method": {"name": "r²SCAN finite displacements for the vibrations and the Born charges, by forces and Berry phases, and HSE06 perturbation theory for the electronic permittivity, at 0 K, in its magnetic order", "program": "dft", "known_error": "In our tests of this method on magnetic insulators in which HSE06 gave a value, most of them with a U, the electronic permittivity was typically 5% from the measured one (12 crystals, whose mean errors reached 10%), and the static one typically 7% (15, many measured at room temperature, whose mean errors reached 21%)."}, "notes": ["Perturbation theory here doesn't take r²SCAN with spin, so the electronic permittivity is HSE06's, on the same structure.", "The indices and the reflectance, at normal incidence, hold well below the gap and above the vibrations, and the polarisability is by Clausius and Mossotti's relation. A single permittivity is a mean over directions, and the single index and the reflectance follow from the mean electronic permittivity. The principal indices are listed lowest first, and the birefringence is their spread.", "Tensors have x along a and y in the plane of a and b, and a Born tensor is that of the atom at its site's listed position, with a row for each direction of the field. An element's sites are numbered in the structure's order.", "The listed frequencies are harmonic, at Γ and transverse, with each degenerate set given once. Stability away from Γ wasn't calculated.", "The remaining notes are on the crystal's structure and ground state.", "r²SCAN can choose the wrong magnetic order, or give one to a crystal that really has none."], "caution": "Some of these results are doubtful; see the notes after them.", "values": {"static_permittivity": 13.0, "electronic_permittivity": 8.45, "ionic_permittivity": 4.6, "refractive_index": 2.91, "principal_refractive_indices": [2.901, 2.908, 2.908], "birefringence": 0.007, "reflectance_below_the_gap": 0.238, "electronic_polarisability_Å3_per_formula_unit": 42.9, "static_permittivity_tensor": [[13.6, 0, 0], [0, 13.6, 0], [0, 0, 12.0]], "electronic_permittivity_tensor": [[8.46, 0, 0], [0, 8.46, 0], [0, 0, 8.42]], "born_charges_e": [{"site": "Cu", "mean": 0.5, "tensor": [[0.52, 0, 0], [0, 0.52, 0], [0, 0, 0.44]]}, {"site": "Mg", "mean": 2.89, "tensor": [[3.18, 0, 0], [0, 3.18, 0], [0, 0, 2.31]]}, {"site": "Cr1", "mean": 2.92, "tensor": [[2.18, 0, 0], [0, 2.18, 0], [0, 0, 4.39]]}, {"site": "Cr2", "mean": 2.22, "tensor": [[1.71, 0, 0], [0, 3.13, -0.3], [0, -0.36, 1.82]]}, {"site": "S1", "mean": -1.28, "tensor": [[-1.58, 0, 0], [0, -1.58, 0], [0, 0, -0.7]]}, {"site": "S2", "mean": -1.81, "tensor": [[-1.81, 0.1, -0.47], [0.1, -1.69, 0.27], [-0.49, 0.28, -1.94]]}], "infrared_active_frequencies_cm-1": [84, 128, 153, 172, 210, 229, 230, 281, 290, 301, 305, 329, 341, 344, 371, 418], "permittivity_that_each_adds": [0.27, 0.57, 0.03, 0.49, 0.01, 0.19, 0.35, 0.75, 0.74, 0.0, 0.15, 0.09, 0.71, 0.01, 0.21, 0.02], "other_optical_frequencies_cm-1": [83, 144, 167, 226, 240, 247, 270, 277, 288, 313, 355, 393], "highest_polar_longitudinal_frequency_cm-1": 420}, "structure": {"cell": {"a": 6.999, "c": 17.822}, "sites": [["Cu", "6c", 0, 0, 0.1406], ["Mg", "3a", 0, 0, 0], ["Cr", "3b", 0, 0, 0.5], ["Cr", "9e", 0.5, 0, 0], ["S", "6c", 0, 0, 0.2635], ["S", "18h", 0.1576, 0.8424, 0.5852]], "relaxed_in": "r²SCAN", "starting_structure": "a calculated one from the Materials Project"}, "ground_state": {"method": "r²SCAN", "program": "dft", "energy_above_hull_meV_per_atom": 20, "magnetic_order": "ferromagnetic"}, "notes_on_the_results": {"notes": ["Of the 4.60 that the ions add to the mean permittivity, 0.75 comes from the vibration at 281 cm⁻¹ (kinetic energy 49% S and 45% Cr), 0.74 from that at 290 cm⁻¹ (60% S and 39% Cr) and 0.71 from that at 341 cm⁻¹ (55% S and 44% Cr). The lowest vibration that adds 0.1 or more is at 84 cm⁻¹ (73% Cu and 11% Cr), and adds 0.27. The polar vibrations' mean frequency, weighted by what each adds and taken over inverse squares, is 188 cm⁻¹.", "The lowest optical vibration's kinetic energy is 98% Cu, and the highest one's 69% S and 25% Cr.", "Where the gap without exact exchange is narrow or closed, as it is here, HSE06's electronic permittivity can be far off.", "The structure's symmetry forbids piezoelectricity.", "A comparison in PBEsol, with a U of 2.8 eV on Cr, on the crystal relaxed again, gave no result. In PBEsol+U the gap is only 0.05 eV, under our limit of 0.1 eV, below which the response to a field may not be converged. That relaxation, and any run in PBEsol with phonons or Berry phases, count in this record's times, but not in its values.", "The remaining notes are on the crystal's structure and ground state.", "Learned potentials relaxed some other structures of this formula and put them higher, and DFT didn't calculate them, so one may still be lower.", "Without a U, the gap in r²SCAN of a compound with moments on an open d shell can be several times too narrow."]}, "run_times": {"this_property": ["r²SCAN finite-difference Γ-point phonons with their ground state (15 atoms, 108 k-points, spin-polarised): 4.5 min on 16 vCPUs (Intel Xeon).", "r²SCAN single point with Berry-phase polarisation, 13 runs (15 atoms, 6×6×6 k-mesh, spin-polarised): 15 to 95 s each on 16 vCPUs, summing to 12 min.", "HSE06 single point (15 atoms, 50 k-points, spin-polarised): 61 s on 16 vCPUs (Intel Xeon).", "HSE06 DFPT permittivity and Born charges with their ground state (15 atoms, 50 k-points, further k-points of its own for the field's response, spin-polarised): 10 min on 32 vCPUs (Intel Xeon).", "PBEsol+U single point, 13 runs (15 atoms, spin-polarised): from 7 s (3×3×3 k-mesh, light settings) to 33 s (50 k-points) on 4 vCPUs (AMD EPYC), summing to 4.0 min.", "PBEsol+U single point (15 atoms, 7×7×7 k-mesh, spin-polarised): 20 s on 16 vCPUs (AMD EPYC).", "PBEsol+U search for the lowest filling of the orbitals, 2 runs (15 atoms, 16 k-points, spin-polarised, light settings): 8 to 9 s each on 4 vCPUs (AMD EPYC).", "PBEsol+U relaxation, 2 runs (15 atoms, spin-polarised): 12 s (196 k-points, 2 steps) and 14 s (108 k-points, 5 steps) on 16 vCPUs (AMD EPYC).", "PBEsol+U single point with band energies, 2 runs (15 atoms, 7×7×7 k-mesh, spin-polarised): 17 s (bands at 19 k-points) and 35 s (bands at 66 k-points) on 16 vCPUs (AMD EPYC).", "Together these used 11 vCPU-hours."]}}